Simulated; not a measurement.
{"formula": "BaSrZn2O2Se2", "space_group": "P3m1", "property": "piezoelectric response", "method": {"name": "r²SCAN, from the Berry phases and stresses of strained cells, the Born charges and the vibrations at Γ, at 0 K", "program": "dft", "known_error": "In our tests of r²SCAN on three crystals like wurtzite, d₃₃ was 2 to 20% from the measured one, and a soft crystal's coefficients, or those whose electrons' and atoms' parts largely cancel, can be much further off."}, "notes": ["The coefficients are the independent ones of one domain, in Voigt's notation, with x along a and y in the plane of a and b. e is for a held strain, and d for a free crystal. Both change sign in the inverted crystal.", "The remaining notes are on the crystal's structure and ground state.", "The gap in r²SCAN is typically 20 to 30% too narrow, by our tests."], "values": {"largest_longitudinal_e_C_per_m2": 0.37, "largest_longitudinal_d_pC_per_N": 5.9, "largest_shear_d_pC_per_N": 13.0, "size_of_hydrostatic_d_pC_per_N": 1.8, "largest_longitudinal_g_mV_m_per_N": 57.4, "largest_thickness_coupling_k2_percent": 1.5, "largest_shear_thickness_coupling_k2_percent": 4.2, "largest_clamped_film_e31f_C_per_m2": 0.4, "largest_harvesting_figure_GPa": 1.6, "e_C_per_m2": {"e15": -0.36, "e22": 0.0, "e31": -0.25, "e33": 0.07}, "d_pC_per_N": {"d15": -12.9, "d22": 0.8, "d31": -2.3, "d33": 2.8}, "elastic_constants_GPa": {"C11": 103, "C12": 49.1, "C13": 36.8, "C33": 83.9, "C44": 28.5, "C14": -2.8}}, "structure": {"cell": {"a": 4.091, "c": 12.048}, "sites": [["Ba", "1a", 0, 0, 0], ["Sr", "1b", "1/3", "2/3", 0.4996], ["Zn", "1c", "2/3", "1/3", 0.2891], ["Zn", "1c", "2/3", "1/3", 0.7716], ["O", "1c", "2/3", "1/3", 0.4456], ["O", "1c", "2/3", "1/3", 0.9285], ["Se", "1a", 0, 0, 0.6974], ["Se", "1b", "1/3", "2/3", 0.2145]], "relaxed_in": "r²SCAN", "starting_structure": "a calculated one from the Open Quantum Materials Database"}, "ground_state": {"method": "r²SCAN", "program": "dft", "energy_above_hull_meV_per_atom": 24, "magnetic_order": "none"}, "notes_on_the_results": {"notes": ["The longitudinal e is largest in size along (x, y, z) = (0.00, −0.83, 0.56), at −0.37 C/m². Of that, +0.16 comes from the electrons with the atoms held, and −0.53 from the atoms' shifts.", "A plate's most nearly longitudinal thickness vibration has a coupling k² of up to 1.5%, with the plate's normal along (x, y, z) = (0.00, −0.80, 0.60). Along it, the static permittivity with the cell held is 10.9, and the stiffness against stretching is 93 GPa. A shear thickness vibration's k² is up to 4.2%, with the normal along (x, y, z) = (0.00, 1.00, 0.00). Its motion is along (x, y, z) = (0.00, −0.04, 1.00), with an e of 0.36 C/m² in size and a stiffness at zero field of 28.4 GPa. The static permittivity along that normal is 11.9.", "In a film that its substrate holds in the plane, the transverse coefficient e₃₁,f, which is the charge on its faces for a stretch in the plane, is up to 0.40 C/m² in size, with the film's normal along (x, y, z) = (0.00, −0.84, 0.55). With that normal, e₃₁,f is +0.40 C/m² for a stretch along (x, y, z) = (0.00, 0.55, 0.84), against +0.05 for one across that. Of the +0.40, −0.31 comes from the electrons with the atoms held, and +0.71 from the atoms' shifts. The harvesting figure e₃₁,f²/ε is up to 1.6 GPa, with the normal along (x, y, z) = (0.00, −0.82, 0.57), where the film's relative permittivity is 11.1.", "In size, the largest longitudinal d is 5.9 pC/N, along (x, y, z) = (0.00, −0.86, 0.51). The largest voltage coefficient g of a plate with electrodes on its faces, which is d over the free crystal's permittivity, both along its normal, is 57.4 mV m/N, along (x, y, z) = (0.00, −0.84, 0.54). The largest shear coefficient of any cut is 13.0 pC/N in size, with the field along a, and the shear in a plane that contains the field. The hydrostatic coefficient, which is the polarisation that an equal pressure on all sides gives, is 1.8 pC/N in size. For a field along the polar axis, in whichever sense gives the larger result, the least of the three principal strain coefficients is −2.3 pC/N."]}, "run_times": {"this_property": ["r²SCAN DFPT Γ-point phonons, permittivity and Born charges with their ground state (8 atoms, 144 k-points, further k-points of its own for the field's response): 45 s on 16 vCPUs (AMD EPYC).", "r²SCAN single point with Berry-phase polarisation, 5 runs (8 atoms, 72 k-points): 11 to 15 s each on 4 vCPUs (AMD EPYC), summing to 68 s.", "Together these used 17 vCPU-minutes."]}}